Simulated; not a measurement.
{"formula": "La2Ta2O5Se2", "space_group": "I4/mmm", "property": "optical response and colour of a metal", "method": {"name": "r²SCAN", "program": "dft", "known_error": "In our tests on 21 metals, its reflectance near 633 nm missed the measured one by 4 percentage points in the median, but by 19 to 28 in copper, TiN and AuAl₂, and in an earlier test by 38 in VN."}, "notes": ["The spectrum is that of independent particles, without local fields or spin–orbit coupling. The free electrons' damping isn't calculated, but taken as 0.1 eV. The transitions between bands are smeared by 0.1 eV, and their lifetimes, which would smooth peaks and dips, are left out.", "A reflectance is a flat surface's at normal incidence, and the colour is that of its mirror reflection in daylight. They and ε are means over polarisations. The film is free-standing and has that mean ε, and the sunlight is AM1.5G. The sphere is far smaller than the wavelength, and a value for a range is a mean over photon energy. The dip is the lowest clear local minimum from 390 to 750 nm, and its place is only rough.", "These are the figures of the magnetic order that is given, and can change much with that order. The plasma energy and colour can be far off if the moments are false. r²SCAN misplaces the f levels of La, so the transitions from or to them are unreliable.", "The lowest plasmon is taken as the first energy at which ε₁ rises through zero with an ε₂ under 2, or under 5 if that zero is sharp. The strongest peak of energy loss can lie far higher.", "The remaining notes are on the crystal's structure and ground state.", "Without a U, r²SCAN can turn an insulating oxide or halide with moments into a metal.", "r²SCAN can give a metal moments that are too large, or that the real one lacks, and can choose the wrong order."], "caution": "The crystal's structure or ground state is in some doubt; see the notes after the results.", "structure": {"cell": {"a": 4.086, "c": 23.465}, "sites": [["La", "4e", 0, 0, 0.3419], ["Ta", "4e", 0, 0, 0.0804], ["O", "2a", 0, 0, 0], ["O", "8g", 0, 0.5, 0.0904], ["Se", "4e", 0, 0, 0.2005]], "relaxed_in": "r²SCAN", "starting_structure": "a calculated one from the Alexandria database"}, "values": {"unscreened_plasma_energy_of_free_electrons_eV": 2.68, "least_unscreened_plasma_energy_over_polarisations_eV": 0.76, "polarisation_of_plasmon_and_onset": "across c", "lowest_plasmon_eV": 1.44, "interband_onset_eV": null, "width_of_clear_window_above_plasmon_eV": 0.0, "reflectance_percent": {"450 nm": 14, "550 nm": 11, "633 nm": 8, "650 nm": 7}, "permittivity_at_633_nm": {"ε1": 2.6, "ε2": 1.3}, "dip_in_reflectance": {"wavelength_nm": 650, "reflectance_percent": 7}, "interband_ε2": {"0.5 eV": 8.1, "0.75 eV": 11, "1 eV": 7.8, "1.25 eV": 5.7, "1.5 eV": 3.8, "2 eV": 1.3, "3 eV": 0.72, "5 eV": 4.9}, "colour_CIELAB": {"L*": 39, "a*": 0, "b*": -8, "C*": 8}, "sunlight_absorbed_by_an_opaque_piece_percent": 69, "daylight_through_a_10_nm_film_percent": 85, "width_of_hyperbolic_range_eV": 0.43, "absorption_of_a_small_sphere_in_water_um2_per_um3": {"400 to 700 nm": 5.7, "700 to 1350 nm": 22}, "mean_interband_ε2_from_800_to_2500_nm": 7.6}, "ground_state": {"method": "r²SCAN", "program": "dft", "energy_above_hull_meV_per_atom": 125, "magnetic_order": "ferromagnetic", "kind_of_order_is_decided_in_this_method": false}, "notes_on_the_results": {"notes": ["The free electrons' plasma energy is 2.68 eV (3.2 across c and 0.8 along c). The plasmon is given for light polarised across c, where the crystal conducts best. With the transitions between bands, the lowest plasmon lies at 1.44 eV, where that polarisation's ε₁ rises through zero and ε₂, with the free electrons' part, is 1.5. By axis, the lowest plasmons are: 1.44 eV across c and 1.85 eV (a zero at 0.12 eV is too damped) along c.", "Up to 8 eV, the mean ε₂ of the transitions between bands has local peaks of 10 at 0.7 eV and 8.8 at 7.0 eV. For light polarised across c, the ε₂ of the transitions between bands is already over 1 at 0.3 eV, the lowest energy that is looked at, so no onset is given. But it falls under 1 higher up. Counting only energies below 5 eV, it stays there longest from 2.56 eV, and that stretch ends at 3.09 eV. It is over 1 at the plasmon, so no clear window, in which it would stay under 1, opens there.", "At 633 nm, depending on the polarisation, it reflects 10% across c and 3% along c, a contrast of 7 points.", "Between 0.5 and 5 eV, a small sphere of it in water absorbs with its most prominent peak at 1.20 eV, where its cross-section for each volume is 39 μm² per μm³ and ε is −3.0 + 2.2i for the polarisation that absorbs most. The sphere's plasmon needs ε₁ near −3.5 and a small ε₂.", "From 0.3 eV, the lowest energy that is looked at, to 0.73 eV the crystal is hyperbolic: ε₁ is negative for one polarisation and positive for another, and in both larger in size than ε₂. The loss matters least at 0.40 eV, where ε is −56 + 22i across c and 17 + 5.7i along c. Its upper end is set by the positive ε₁, and just beyond it ε is 22 + 22i along c.", "The remaining notes are on the crystal's structure and ground state.", "The magnetic order is undecided, since the lowest states are too close to rank with confidence.", "The moments vanish in a run with spin–orbit coupling, so the magnetic order that is given may exist only without it."]}, "run_times": {"this_property": ["r²SCAN single point with independent-particle optics (11 atoms, 576 k-points, 151 bands, k·p interpolation between the k-points, spin-polarised): 59 s on 16 vCPUs (AMD EPYC)."]}}